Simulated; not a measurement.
{"series": "The ions of Mo(EtCp)₃₋ₙHₙ, in the gas", "what_changes": "the number of EtCp ligands that H replaces, n", "about": "These values are gathered from the members' own records, and the series may have further members that aren't given here. A pair of members is compared in the methods that have both. The methods disagree on it if two put it in opposite orders, each by more than any stated margin, and it's otherwise too close to tell if one is within that margin. Signs are counted likewise. A percentage is null where the mean size is within the margin. Agreement between methods doesn't show that they're right.", "quantities": [{"quantity": "the vertical ionisation energy, in eV", "methods_and_checks": ["Single points in PySCF, in a triple-zeta basis with diffuse functions (quadruple zeta for CCSD(T)), on ωB97X-D3(BJ) structures, with a shared spin–orbit shift and, unless the value is vertical, zero-point energy. A member may never have been made. The check that follows covers only the members that are marked as within it. On 24 measured vertical ionisation energies of transition metals' compounds (d⁰ and d¹⁰ halides and oxides, metallocenes and two carbonyls), ωB97M-V is off by a mean of 0.22 eV (2.3%), which passes the limit of 5% that was set beforehand, as do its trends."], "members": [{"member": "Mo(EtCp)2H", "ωB97M-V": 5.98, "PBE0-D3(BJ)": 5.91, "r²SCAN-D4": 5.94, "B2GP-PLYP-D3(BJ)": 6.03}, {"member": "Mo(EtCp)H2", "ωB97M-V": 7.59, "PBE0-D3(BJ)": 7.56, "r²SCAN-D4": 7.52, "B2GP-PLYP-D3(BJ)": 7.51, "CCSD(T)": 7.6}, {"member": "MoH3", "ωB97M-V": 8.85, "PBE0-D3(BJ)": 8.93, "r²SCAN-D4": 8.95, "B2GP-PLYP-D3(BJ)": 8.87, "CCSD(T)": 8.86}], "agreement": {"margin": 0.05, "all methods": {"on_each_member's_sign": {"agree": 3, "disagree": 0}, "on_each_pair's_order": {"agree": 3, "disagree": 0}}, "PBE0-D3(BJ) against ωB97M-V": {"on_each_member's_sign": {"agree": 3, "disagree": 0}, "on_each_pair's_order": {"agree": 3, "disagree": 0}, "mean_difference": -0.00667, "mean_absolute_difference_as_percent_of_the_mean_size": 0.8, "mean_absolute_difference_in_changes_between_members_as_percent_of_their_mean_size": 5.2}, "r²SCAN-D4 against ωB97M-V": {"on_each_member's_sign": {"agree": 3, "disagree": 0}, "on_each_pair's_order": {"agree": 3, "disagree": 0}, "mean_difference": -0.00333, "mean_absolute_difference_as_percent_of_the_mean_size": 0.9, "mean_absolute_difference_in_changes_between_members_as_percent_of_their_mean_size": 5.9}, "B2GP-PLYP-D3(BJ) against ωB97M-V": {"on_each_member's_sign": {"agree": 3, "disagree": 0}, "on_each_pair's_order": {"agree": 3, "disagree": 0}, "mean_difference": -0.00333, "mean_absolute_difference_as_percent_of_the_mean_size": 0.7, "mean_absolute_difference_in_changes_between_members_as_percent_of_their_mean_size": 4.5}, "CCSD(T) against ωB97M-V": {"on_each_member's_sign": {"agree": 2, "disagree": 0}, "on_each_pair's_order": {"agree": 1, "disagree": 0}, "mean_difference": 0.01, "mean_absolute_difference_as_percent_of_the_mean_size": 0.1, "mean_absolute_difference_in_changes_between_members_as_percent_of_their_mean_size": 0.0}}}, {"quantity": "the adiabatic ionisation energy, in eV", "methods_and_checks": ["Single points in PySCF, in a triple-zeta basis with diffuse functions (quadruple zeta for CCSD(T)), on ωB97X-D3(BJ) structures, with a shared spin–orbit shift and, unless the value is vertical, zero-point energy. A member may never have been made. Each ion has the lowest form that any start reached. Other isomers weren't searched for, and may lie lower. The check that follows covers only the members that are marked as within it. On 23 measured adiabatic ionisation energies of transition metals' compounds (small oxides, carbonyls, Cp compounds and three monofluorides), ωB97M-V is off by a mean of 0.22 eV (2.9%), which passes the limit of 5% that was set beforehand, as do its trends."], "members": [{"member": "Mo(EtCp)2H", "note": "The methods disagree on the spin of Mo(EtCp)2H⁺: the singlet is lower in B2GP-PLYP-D3(BJ), by up to 0.21 eV. The relaxed Mo(EtCp)2H⁺ is taken as the triplet in every method.", "ωB97M-V": 5.81, "PBE0-D3(BJ)": 5.76, "r²SCAN-D4": 5.78, "B2GP-PLYP-D3(BJ)": 5.86}, {"member": "Mo(EtCp)H2", "note": "Mo(EtCp)H2⁺ has 1 new H–H contact at a bonding distance (0.91 Å). So this value isn't comparable with an intact ion's. ", "ωB97M-V": 6.38, "PBE0-D3(BJ)": 6.38, "r²SCAN-D4": 6.46, "B2GP-PLYP-D3(BJ)": 6.34, "CCSD(T)": 6.43}, {"member": "MoH3", "note": "MoH3⁺ has 1 new H–H contact at a bonding distance (0.78 Å). So this value isn't comparable with an intact ion's.", "ωB97M-V": 7.5, "PBE0-D3(BJ)": 7.54, "r²SCAN-D4": 7.73, "B2GP-PLYP-D3(BJ)": 7.45, "CCSD(T)": 7.48}], "agreement": {"margin": 0.05, "all methods": {"on_each_member's_sign": {"agree": 3, "disagree": 0}, "on_each_pair's_order": {"agree": 3, "disagree": 0}}, "PBE0-D3(BJ) against ωB97M-V": {"on_each_member's_sign": {"agree": 3, "disagree": 0}, "on_each_pair's_order": {"agree": 3, "disagree": 0}, "mean_difference": -0.00333, "mean_absolute_difference_as_percent_of_the_mean_size": 0.5, "mean_absolute_difference_in_changes_between_members_as_percent_of_their_mean_size": 5.3}, "r²SCAN-D4 against ωB97M-V": {"on_each_member's_sign": {"agree": 3, "disagree": 0}, "on_each_pair's_order": {"agree": 3, "disagree": 0}, "mean_difference": 0.0933, "mean_absolute_difference_as_percent_of_the_mean_size": 1.7, "mean_absolute_difference_in_changes_between_members_as_percent_of_their_mean_size": 15.4}, "B2GP-PLYP-D3(BJ) against ωB97M-V": {"on_each_member's_sign": {"agree": 3, "disagree": 0}, "on_each_pair's_order": {"agree": 3, "disagree": 0}, "mean_difference": -0.0133, "mean_absolute_difference_as_percent_of_the_mean_size": 0.7, "mean_absolute_difference_in_changes_between_members_as_percent_of_their_mean_size": 5.9}, "CCSD(T) against ωB97M-V": {"on_each_member's_sign": {"agree": 2, "disagree": 0}, "on_each_pair's_order": {"agree": 1, "disagree": 0}, "mean_difference": 0.015, "mean_absolute_difference_as_percent_of_the_mean_size": 0.5, "mean_absolute_difference_in_changes_between_members_as_percent_of_their_mean_size": 6.2}}}, {"quantity": "the adiabatic electron affinity, in eV", "methods_and_checks": ["Single points in PySCF, in a triple-zeta basis with diffuse functions (quadruple zeta for CCSD(T)), on ωB97X-D3(BJ) structures, with a shared spin–orbit shift and, unless the value is vertical, zero-point energy. A member may never have been made. Each ion has the lowest form that any start reached. Other isomers weren't searched for, and may lie lower. The check that follows covers only the members that are marked as within it. On 36 measured adiabatic electron affinities of transition metals' compounds (mostly oxides and carbonyls, with only two halides), ωB97M-V is off by a mean of 0.20 eV (9.8%), which passes the limit of 12% that was set beforehand, as do its trends."], "members": [{"member": "Mo(EtCp)2H", "ωB97M-V": 0.61, "PBE0-D3(BJ)": 0.6, "r²SCAN-D4": 0.66, "B2GP-PLYP-D3(BJ)": 0.85}, {"member": "Mo(EtCp)H2", "note": "The triplet of Mo(EtCp)H2⁻ lies too close to its quintet to be sure of its spin.", "ωB97M-V": 1.07, "PBE0-D3(BJ)": 1.01, "r²SCAN-D4": 1.07, "B2GP-PLYP-D3(BJ)": 0.99, "CCSD(T)": 1.11}, {"member": "MoH3", "ωB97M-V": 1.15, "PBE0-D3(BJ)": 1.11, "r²SCAN-D4": 1.07, "B2GP-PLYP-D3(BJ)": 1.06, "CCSD(T)": 1.21}], "agreement": {"margin": 0.05, "all methods": {"on_each_member's_sign": {"agree": 3, "disagree": 0}, "on_each_pair's_order": {"agree": 2, "disagree": 0, "too_close_to_tell": 1}}, "PBE0-D3(BJ) against ωB97M-V": {"on_each_member's_sign": {"agree": 3, "disagree": 0}, "on_each_pair's_order": {"agree": 3, "disagree": 0}, "mean_difference": -0.0367, "mean_absolute_difference_as_percent_of_the_mean_size": 3.9, "mean_absolute_difference_in_changes_between_members_as_percent_of_their_mean_size": 9.3}, "r²SCAN-D4 against ωB97M-V": {"on_each_member's_sign": {"agree": 3, "disagree": 0}, "on_each_pair's_order": {"agree": 2, "disagree": 0, "too_close_to_tell": 1}, "mean_difference": -0.01, "mean_absolute_difference_as_percent_of_the_mean_size": 4.6, "mean_absolute_difference_in_changes_between_members_as_percent_of_their_mean_size": 24.1}, "B2GP-PLYP-D3(BJ) against ωB97M-V": {"on_each_member's_sign": {"agree": 3, "disagree": 0}, "on_each_pair's_order": {"agree": 3, "disagree": 0}, "mean_difference": 0.0233, "mean_absolute_difference_as_percent_of_the_mean_size": 14.5, "mean_absolute_difference_in_changes_between_members_as_percent_of_their_mean_size": 61.1}, "CCSD(T) against ωB97M-V": {"on_each_member's_sign": {"agree": 2, "disagree": 0}, "on_each_pair's_order": {"agree": 1, "disagree": 0}, "mean_difference": 0.05, "mean_absolute_difference_as_percent_of_the_mean_size": 4.5, "mean_absolute_difference_in_changes_between_members_as_percent_of_their_mean_size": 25.0}}}, {"quantity": "the peak of the total cross section for ionisation by electrons, in Å²", "methods_and_checks": ["The binary-encounter-Bethe (BEB) model, on PySCF's Hartree–Fock orbitals with its threshold moved to DFT's ionisation energy, or on G₀W₀'s levels from ωB97X-D3(BJ). Both have core potentials beyond Ne. On 1 measured peak cross section of a transition metal's compound, BEB on Hartree–Fock's levels is off by 0.30 Å² (2.0%), but that is too few to judge."], "members": [{"member": "Mo(EtCp)2H", "BEB on Hartree–Fock's levels": 38.1, "BEB on G₀W₀'s levels": 44.6}, {"member": "Mo(EtCp)H2", "BEB on Hartree–Fock's levels": 21.3, "BEB on G₀W₀'s levels": 24.6}, {"member": "MoH3", "BEB on Hartree–Fock's levels": 6.81, "BEB on G₀W₀'s levels": 7.77}], "agreement": {"BEB on G₀W₀'s levels against BEB on Hartree–Fock's levels": {"on_each_member's_sign": {"agree": 3, "disagree": 0}, "on_each_pair's_order": {"agree": 3, "disagree": 0}, "mean_difference": 3.59, "mean_absolute_difference_as_percent_of_the_mean_size": 16.3, "mean_absolute_difference_in_changes_between_members_as_percent_of_their_mean_size": 17.7}}}, {"quantity": "the mean static electronic polarisability, in Å³", "methods_and_checks": ["ωB97M-V without its VV10 term, in PySCF, with all electrons in x2c-TZVPPall and diffuse functions. The polarisability is the electronic part alone, from the dipole in small static fields. The check that follows covers only the members that are marked as within it. On 16 measured polarisabilities (of hydrides, halides, three metallocenes and OsO4), ωB97M-V is off by a mean of 0.31 Å³ (3.6%), which passes the limit of 6% that was set beforehand, as do its trends."], "members": [{"member": "Mo(EtCp)2H", "ωB97M-V": 28.1}, {"member": "Mo(EtCp)H2", "ωB97M-V": 18.1}, {"member": "MoH3", "ωB97M-V": 7.57}]}]}